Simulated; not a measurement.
{"series": "Mn–Mn pairs in conductors", "what_changes": "the host", "about": "These values are gathered from the members' own records, and the series may have further members that aren't given here. A pair of members is compared in the methods that have both. The methods disagree on it if two put it in opposite orders, each by more than any stated margin, and it's otherwise too close to tell if one is within that margin. Signs are counted likewise. A percentage is null where the mean size is within the margin. Agreement between methods doesn't show that they're right.", "quantities": [{"quantity": "the greatest binding energy among the forms calculated, positive where the two attract, in eV", "methods_and_checks": [{"for": ["Al, with Mn (in place of Al)"], "about": "Plane-wave PAW DFT in VASP 6.6.1, at 0 K and with no zero-point energy, in one periodic supercell of the ideal crystal. The learned potential PET-MAD proposed starts, and r²SCAN relaxed them. PBEsol and RPBE are single points on those structures, scaled to each one's own volume, and might themselves prefer others. r²SCAN is corrected to a denser k-mesh, on which the other two ran self-consistently. All three share r²SCAN's correction for elastic images. Against five measured pairs of substitutional metals in Cu and Ag, r²SCAN's mean error is 0.03 eV (29%), and it missed our mark on their differences, so close members may be out of order. It binds six measured pairs with interstitial guests in Nb and Ta 8 to 80% too weakly, which met our mark for two interstitials, and missed it for an interstitial with a substitutional guest. Compounds haven't been checked. In three tests in Al and Cu, a larger cell moved r²SCAN's values by 0.001 to 0.08 eV (2 to 60%)."}, {"for": ["Cu, with Mn (in place of Cu)", "CuAl₂, with Mn (in place of Cu)", "Ir, with Mn (in place of Ir)", "Mo, with Mn (in place of Mo)", "NiAl, with Mn (in place of Al)", "Rh, with Mn (in place of Rh)", "Ru, with Mn (in place of Ru)", "RuAl, with Mn (in place of Al)"], "about": "Plane-wave PAW DFT in VASP 6.6.1, at 0 K and with no zero-point energy, in one periodic supercell of the ideal crystal. The learned potential PET-MAD proposed starts, and r²SCAN relaxed them. PBEsol and RPBE are single points on those structures, scaled to each one's own volume, and might themselves prefer others. All three share r²SCAN's corrections for a denser k-mesh and for elastic images. Against five measured pairs of substitutional metals in Cu and Ag, r²SCAN's mean error is 0.03 eV (29%), and it missed our mark on their differences, so close members may be out of order. It binds six measured pairs with interstitial guests in Nb and Ta 8 to 80% too weakly, which met our mark for two interstitials, and missed it for an interstitial with a substitutional guest. Compounds haven't been checked. In three tests in Al and Cu, a larger cell moved r²SCAN's values by 0.001 to 0.08 eV (2 to 60%)."}, {"for": ["fcc-Co, with Mn (in place of Co)"], "about": "Plane-wave PAW DFT in VASP 6.6.1, at 0 K and with no zero-point energy, in one periodic supercell of the ideal crystal. The learned potential PET-MAD proposed starts, and r²SCAN relaxed them. PBEsol and RPBE are single points on those structures, scaled to each one's own volume, and might themselves prefer others. All three share r²SCAN's corrections for a denser k-mesh and for elastic images. Against five measured pairs of substitutional metals in Cu and Ag, r²SCAN's mean error is 0.03 eV (29%), and it missed our mark on their differences, so close members may be out of order. It binds six measured pairs with interstitial guests in Nb and Ta 8 to 80% too weakly, which met our mark for two interstitials, and missed it for an interstitial with a substitutional guest. Compounds haven't been checked. In three tests in Al and Cu, a larger cell moved r²SCAN's values by 0.001 to 0.08 eV (2 to 60%). r²SCAN overstates cobalt's moment, which may shift these energies. In this host it often binds close pairs with C or N far more strongly than the other two methods, by enough to change the sign."}], "members": [{"member": "Al, with Mn (in place of Al)", "note": "r²SCAN's are 4.87 Å apart. Its own record lists doubts.", "r²SCAN": 0.051, "PBEsol": 0.073, "RPBE": 0.059}, {"member": "Cu, with Mn (in place of Cu)", "note": "r²SCAN's are 3.55 Å apart.", "r²SCAN": 0.04, "PBEsol": 0.093, "RPBE": 0.042}, {"member": "CuAl₂, with Mn (in place of Cu)", "note": "r²SCAN's are 2.33 Å apart. Its own record lists doubts.", "r²SCAN": 0.212, "PBEsol": 0.371, "RPBE": 0.242}, {"member": "Ir, with Mn (in place of Ir)", "note": "r²SCAN's are 4.72 Å apart.", "r²SCAN": -0.017, "PBEsol": -0.017, "RPBE": -0.013}, {"member": "Mo, with Mn (in place of Mo)", "note": "r²SCAN's are 2.78 Å apart. Its own record lists doubts.", "r²SCAN": 0.053, "PBEsol": 0.106, "RPBE": 0.079}, {"member": "NiAl, with Mn (in place of Al)", "note": "r²SCAN's are 4.04 Å apart.", "r²SCAN": 0.016, "PBEsol": 0.011, "RPBE": 0.012}, {"member": "Rh, with Mn (in place of Rh)", "note": "r²SCAN's are 4.65 Å apart. Its own record lists doubts.", "r²SCAN": -0.002, "PBEsol": -0.006, "RPBE": -0.002}, {"member": "Ru, with Mn (in place of Ru)", "note": "r²SCAN's are 2.67 Å apart. Its own record lists doubts.", "r²SCAN": 0.097, "PBEsol": 0.014, "RPBE": 0.039}, {"member": "RuAl, with Mn (in place of Al)", "note": "r²SCAN's are 4.23 Å apart. Its own record lists doubts.", "r²SCAN": -0.004, "PBEsol": 0.006, "RPBE": 0.002}, {"member": "fcc-Co, with Mn (in place of Co)", "note": "r²SCAN's are 4.98 Å apart. Its own record lists doubts.", "r²SCAN": 0.0, "PBEsol": -0.001, "RPBE": -0.011}], "agreement": {"margin": 0.02, "all methods": {"on_each_member's_sign": {"agree": 4, "disagree": 0, "too_close_to_tell": 6}, "on_each_pair's_order": {"agree": 26, "disagree": 3, "too_close_to_tell": 16}}, "PBEsol against r²SCAN": {"on_each_member's_sign": {"agree": 4, "disagree": 0, "too_close_to_tell": 6}, "on_each_pair's_order": {"agree": 26, "disagree": 3, "too_close_to_tell": 16}, "mean_difference": 0.0204, "mean_absolute_difference_as_percent_of_the_mean_size": 79.3, "mean_absolute_difference_in_changes_between_members_as_percent_of_their_mean_size": 91.6}, "RPBE against r²SCAN": {"on_each_member's_sign": {"agree": 5, "disagree": 0, "too_close_to_tell": 5}, "on_each_pair's_order": {"agree": 30, "disagree": 1, "too_close_to_tell": 14}, "mean_difference": 0.0003, "mean_absolute_difference_as_percent_of_the_mean_size": 30.3, "mean_absolute_difference_in_changes_between_members_as_percent_of_their_mean_size": 35.1}}}, {"quantity": "the binding energy of the closest form calculated (r²SCAN's lowest of any within 0.15 Å of the least distance), positive where the two attract, in eV", "methods_and_checks": [{"for": ["Al, with Mn (in place of Al)"], "about": "Plane-wave PAW DFT in VASP 6.6.1, at 0 K and with no zero-point energy, in one periodic supercell of the ideal crystal. The learned potential PET-MAD proposed starts, and r²SCAN relaxed them. PBEsol and RPBE are single points on those structures, scaled to each one's own volume, and might themselves prefer others. r²SCAN is corrected to a denser k-mesh, on which the other two ran self-consistently. All three share r²SCAN's correction for elastic images. Against five measured pairs of substitutional metals in Cu and Ag, r²SCAN's mean error is 0.03 eV (29%), and it missed our mark on their differences, so close members may be out of order. It binds six measured pairs with interstitial guests in Nb and Ta 8 to 80% too weakly, which met our mark for two interstitials, and missed it for an interstitial with a substitutional guest. Compounds haven't been checked. In three tests in Al and Cu, a larger cell moved r²SCAN's values by 0.001 to 0.08 eV (2 to 60%)."}, {"for": ["Cu, with Mn (in place of Cu)", "CuAl₂, with Mn (in place of Cu)", "Ir, with Mn (in place of Ir)", "Mo, with Mn (in place of Mo)", "NiAl, with Mn (in place of Al)", "Rh, with Mn (in place of Rh)", "Ru, with Mn (in place of Ru)", "RuAl, with Mn (in place of Al)"], "about": "Plane-wave PAW DFT in VASP 6.6.1, at 0 K and with no zero-point energy, in one periodic supercell of the ideal crystal. The learned potential PET-MAD proposed starts, and r²SCAN relaxed them. PBEsol and RPBE are single points on those structures, scaled to each one's own volume, and might themselves prefer others. All three share r²SCAN's corrections for a denser k-mesh and for elastic images. Against five measured pairs of substitutional metals in Cu and Ag, r²SCAN's mean error is 0.03 eV (29%), and it missed our mark on their differences, so close members may be out of order. It binds six measured pairs with interstitial guests in Nb and Ta 8 to 80% too weakly, which met our mark for two interstitials, and missed it for an interstitial with a substitutional guest. Compounds haven't been checked. In three tests in Al and Cu, a larger cell moved r²SCAN's values by 0.001 to 0.08 eV (2 to 60%)."}, {"for": ["fcc-Co, with Mn (in place of Co)"], "about": "Plane-wave PAW DFT in VASP 6.6.1, at 0 K and with no zero-point energy, in one periodic supercell of the ideal crystal. The learned potential PET-MAD proposed starts, and r²SCAN relaxed them. PBEsol and RPBE are single points on those structures, scaled to each one's own volume, and might themselves prefer others. All three share r²SCAN's corrections for a denser k-mesh and for elastic images. Against five measured pairs of substitutional metals in Cu and Ag, r²SCAN's mean error is 0.03 eV (29%), and it missed our mark on their differences, so close members may be out of order. It binds six measured pairs with interstitial guests in Nb and Ta 8 to 80% too weakly, which met our mark for two interstitials, and missed it for an interstitial with a substitutional guest. Compounds haven't been checked. In three tests in Al and Cu, a larger cell moved r²SCAN's values by 0.001 to 0.08 eV (2 to 60%). r²SCAN overstates cobalt's moment, which may shift these energies. In this host it often binds close pairs with C or N far more strongly than the other two methods, by enough to change the sign."}], "members": [{"member": "Al, with Mn (in place of Al)", "note": "r²SCAN's are 2.86 Å apart. Its own record lists doubts.", "r²SCAN": -0.028, "PBEsol": -0.007, "RPBE": -0.013}, {"member": "Cu, with Mn (in place of Cu)", "note": "r²SCAN's are 2.58 Å apart.", "r²SCAN": -0.014, "PBEsol": 0.093, "RPBE": 0.034}, {"member": "CuAl₂, with Mn (in place of Cu)", "note": "r²SCAN's are 2.33 Å apart. Its own record lists doubts.", "r²SCAN": 0.212, "PBEsol": 0.371, "RPBE": 0.242}, {"member": "Ir, with Mn (in place of Ir)", "note": "r²SCAN's are 2.73 Å apart.", "r²SCAN": -0.05, "PBEsol": -0.066, "RPBE": -0.043}, {"member": "Mo, with Mn (in place of Mo)", "note": "r²SCAN's are 2.78 Å apart. Its own record lists doubts.", "r²SCAN": 0.053, "PBEsol": 0.106, "RPBE": 0.079}, {"member": "NiAl, with Mn (in place of Al)", "note": "r²SCAN's are 2.87 Å apart.", "r²SCAN": -0.056, "PBEsol": -0.113, "RPBE": -0.088}, {"member": "Rh, with Mn (in place of Rh)", "note": "r²SCAN's are 2.71 Å apart. Its own record lists doubts.", "r²SCAN": -0.022, "PBEsol": -0.019, "RPBE": -0.015}, {"member": "Ru, with Mn (in place of Ru)", "note": "r²SCAN's are 2.67 Å apart. Its own record lists doubts.", "r²SCAN": 0.097, "PBEsol": -0.028, "RPBE": 0.039}, {"member": "RuAl, with Mn (in place of Al)", "note": "r²SCAN's are 3.02 Å apart. Its own record lists doubts.", "r²SCAN": -0.093, "PBEsol": -0.09, "RPBE": -0.095}, {"member": "fcc-Co, with Mn (in place of Co)", "note": "r²SCAN's are 2.60 Å apart. Its own record lists doubts.", "r²SCAN": -0.071, "PBEsol": -0.041, "RPBE": -0.053}], "agreement": {"margin": 0.02, "all methods": {"on_each_member's_sign": {"agree": 6, "disagree": 1, "too_close_to_tell": 3}, "on_each_pair's_order": {"agree": 32, "disagree": 5, "too_close_to_tell": 8}}, "PBEsol against r²SCAN": {"on_each_member's_sign": {"agree": 6, "disagree": 1, "too_close_to_tell": 3}, "on_each_pair's_order": {"agree": 32, "disagree": 5, "too_close_to_tell": 8}, "mean_difference": 0.0178, "mean_absolute_difference_as_percent_of_the_mean_size": 82.5, "mean_absolute_difference_in_changes_between_members_as_percent_of_their_mean_size": 90.6}, "RPBE against r²SCAN": {"on_each_member's_sign": {"agree": 7, "disagree": 0, "too_close_to_tell": 3}, "on_each_pair's_order": {"agree": 36, "disagree": 1, "too_close_to_tell": 8}, "mean_difference": 0.0059, "mean_absolute_difference_as_percent_of_the_mean_size": 34.9, "mean_absolute_difference_in_changes_between_members_as_percent_of_their_mean_size": 34.3}}}]}